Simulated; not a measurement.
{"formula": "Fe2Rh3Ir3", "space_group": "Pmmm", "property": "Bader charges", "method": {"name": "r²SCAN, with Bader's analysis of the density", "program": "our DFT code", "known_error": "In our tests on over 100 crystals, our DFT code's and VASP's mean charges of an element differed by 0.01 e in the median, and by about 0.3 e at most, in perchlorates, where our DFT code's match a calculation with all the electrons."}, "notes": ["Sites are numbered by element in the order of the structure's list, and are given only where an element's atoms differ by 0.05 e or more.", "A Bader charge is not an oxidation state: in a salt it's usually smaller, and in an alloy it also counts how the atoms share the space.", "Our own script averages the atoms' charges, and gives any maximum of the density on a bond between two like atoms of a non-metal or metalloid to those atoms.", "Electrons between the atoms, as in an electride, count as an atom's unless the density has a maximum there.", "The values leave out spin–orbit coupling.", "The remaining notes are on the crystal's structure and ground state.", "r²SCAN puts the magnetic metals Cr, Fe and Co too low in energy beside many of their compounds, so one that has been made can seem unstable, most of all where that element is among its competing phases.", "r²SCAN can give a metal moments that are too large, or that the real one lacks, and can choose the wrong order."], "values": {"mean_charges_e": {"Fe": 0.86, "Rh": -0.16, "Ir": -0.41}, "charges_of_unlike_sites_e": {"Ir1": -0.48, "Ir2": -0.38, "Ir3": -0.38}, "mean_basin_volumes_Å3": {"Fe": 9.4, "Rh": 14.0, "Ir": 16.0}}, "structure": {"cell": {"a": 3.782, "b": 3.797, "c": 7.576}, "sites": [["Fe", "2q", 0, 0, 0.2496], ["Rh", "1e", 0, 0.5, 0], ["Rh", "2t", 0.5, 0.5, 0.2493], ["Ir", "1b", 0.5, 0, 0], ["Ir", "1d", 0.5, 0, 0.5], ["Ir", "1g", 0, 0.5, 0.5]], "relaxed_in": "r²SCAN", "starting_structure": "a calculated one from the Alexandria database"}, "ground_state": {"method": "r²SCAN", "program": "our DFT code", "energy_above_hull_meV_per_atom": 31, "magnetic_order": "antiferromagnetic"}, "run_times": {"this_property": ["Our DFT code, r²SCAN single point with Bader charges (16 atoms, 400 k-points, spin-polarised): 43 s on 16 vCPUs (AMD EPYC)."]}}